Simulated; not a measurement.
{"what": "Modifying a surface, as before an etch: added S, on bare Pd(111)", "coverage": "12 S atoms in the cell, which is 15.3 per nm², or 1 for each (1×1) cell of the unreconstructed face", "series": "The coverage changes, through 1, 3, 4, 6, 9 and 12 in the cell.", "method": "Plane-wave PAW DFT in our DFT code, with a smooth cutoff centred on 570 eV, a shifted 4×4 mesh, a dipole correction, and Gaussian smearing of 0.2 eV, extrapolated to zero. Slabs and gases were relaxed in r²SCAN+rVV10. RPBE and rev-vdW-DF2 are single points on the r²SCAN+rVV10 structures and lattice, and of those only rev-vdW-DF2 has dispersion. The cell keeps the untreated lattice, so a modified layer can be strained. Energies have no zero-point, thermal or spin–orbit terms, and none is a barrier. Each slab's energy had a search for lower electronic states, spin-polarised ones included. Each gas is the lowest of a few shapes, in each functional's own lowest spin, which needn't be the measured ground state.", "starting_surface": "Pd₆₀, over 78.6 Å². The slab was cut from the bulk crystal, with 5 atomic layers. The lowest 2 are held at the bulk's places.", "search": "Basin hopping with short anneals, on the learned potentials PET-MAD-XS and PET-MAD-S (1.6), which have no spin, tried 21,962 structures, with the added atoms on the surface, in its bonds and beneath it. From the lowest, 200 more were tried on another learned potential. The lowest structures on like materials, at a lower coverage (repeated at other sites) and with other added elements were also tried here, first on a learned potential. The surface's own atoms could move, but none was added or lost. A structure didn't count if a molecule had come off, if two like added atoms had bonded, if one lay among the held atoms, or if it stood over 6 Å above the starting top. DFT calculated 20 of them and relaxed 4, with PET-MAD-S choosing the optimiser's steps. The lowest in this cell needn't be the real surface's form, nor one that it can reach.", "known_errors": "This kind's check against measurements passed for structures, and missed for energies and levels. In r²SCAN+rVV10, 25 bond lengths of adatoms on metals, Si and Ge were off by a mean 1.3% (0.03 Å), and the commonest site was right in all 30 layers, though for I on Ni(100) the lowest structure was a rebuilt one, and not the measured overlayer. It overbound H, O, Cl and I on metals by a mean 12% of the bond to the free atom (0.41 eV in 14 cases, against a mark of 8%), and by 28% in the four with a halogen. On those 14, rev-vdW-DF2 erred by 12% and RPBE by 5%. They take the lowest calculated coverage, which can be below the measured one. In r²SCAN+rVV10, eight changes of a work function, ionisation energy or electron affinity were off by a mean 38% (0.51 eV, against a mark of 25%), and 11 of 12 measured signs were right. The largest error was 87% (2.6 eV), for O on diamond, where the search found a rebuilt layer that the real surface needn't have. Against nine measured enthalpies of reactions among main-group gases, the bare electronic energies were off by a mean 2% (0.16 eV) in r²SCAN+rVV10, 8% in RPBE, 5% in rev-vdW-DF2 and 2% in HSE06. Against four of tungsten's fluorides, which also lack spin–orbit coupling, r²SCAN+rVV10 overbound by a mean 7% (0.9 eV). Removal energies haven't been checked against measurements, and aren't etch rates. They can jump by several eV between coverages, with how well the hole heals. Of about 1,600 whose remaining atoms another calculation also reached, a fifth were over 10% lower with the rest in its lowest known form. RPBE's removal energies can be far below the others'. In one test each on Si, TiN and HfO₂, relaxing the slabs in RPBE at its own volume raised them by 1, 5 and 19% (up to 0.65 eV), which closed under a fifth of that difference. A second search, twice as hard and from another seed, ended over 0.05 eV a cell above or below the first in 3 of 78 plain overlayers, and in 33 of 76 rebuilt layers. Those 33 differed by a median 3% of the mean reaction energy (0.04 eV), and four by over 10%. On the same structures and one k-point, VASP differed from our DFT code by a mean 0.7% in both 173 reaction energies (0.01 eV) and 100 removal energies (0.03 eV). Lower structures can still have been missed. A rebuilt layer's shift of levels depends on the structure that its search ended in, which all the methods share. In 76 such layers a second search moved it by a mean 22% (0.24 eV) in r²SCAN+rVV10, and by up to 2 eV, with a change of sign. It moved 78 plain overlayers' shifts by a mean 4%, and seven of those by 0.05 to 0.5 eV.", "doubts": ["Some of these results are doubtful; see the notes after them."], "lowest_structure_in_r²SCAN+rVV10": "Back bonds broken in the cell: 43. Added atoms that lie beneath a neighbour: 6. Atoms other than H, N, O, S and halogens that lie over 1.2 Å from the starting places that they best match: 11 Pd (up to 3.1 Å; 9 lifted by over 1.5 Å, and at most 2.8). With so many moved, another matching of the atoms could give far fewer broken and new bonds. New bonds among the surface's own atoms: 9 Pd–Pd.", "reaction_energies_eV (negative is downhill)": [{"reaction": "1/2 S₂(g) → S(surface)", "mean_from_the_starting_surface": {"r²SCAN+rVV10": -1.82, "RPBE": -1.2, "rev-vdW-DF2": -1.75}, "methods_on_its_sign": "they agree", "mean_from_9_to_12_in_the_cell": {"r²SCAN+rVV10": -1.49, "RPBE": -0.88, "rev-vdW-DF2": -1.47}}, {"reaction": "S(g) → S(surface)", "mean_from_the_starting_surface": {"r²SCAN+rVV10": -4.24, "RPBE": -3.54, "rev-vdW-DF2": -4.21}, "methods_on_its_sign": "they agree"}, {"reaction": "H₂S(g) → S(surface) + H₂(g)", "mean_from_the_starting_surface": {"r²SCAN+rVV10": -1.0, "RPBE": -0.44, "rev-vdW-DF2": -0.98}, "methods_on_its_sign": "they agree"}], "taking_off_an_atom": {"about": "The energy to take one atom of the surface into the gas, alone or with ligands from within 5 Å. PET-MAD-S ranked up to 12 unlike atoms that have enough within that reach, mostly with only their own and the nearest others, and DFT relaxed what the easiest of those left behind. That had no further search, so each value is an upper bound on its reaction's energy in this cell. A lone atom was taken from a modified site. Bonds and moves are net changes, since a like atom can drop into the hole. Only these products were tried.", "from_this_surface": [{"leaves_as": "Pd(g)", "its_unpaired_electrons_in_r²SCAN+rVV10": 0, "energy_eV": {"r²SCAN+rVV10": 4.91, "RPBE": 3.35, "rev-vdW-DF2": 4.42}, "methods_on_the_sign": "they agree", "bonds_cut": {"Pd–Pd": 7, "Pd–S": 2}, "net_bonds_gained_by_the_rest": {"Pd–S": 2}, "atoms_tried": 12, "largest_move_of_the_rest_Å": 1.39, "doubts": ["Some of these results are doubtful; see the notes after them."], "notes_on_the_results": {"doubts": ["It's magnetic in r²SCAN+rVV10 (9.2 μB over all atoms) but hardly or not at all in RPBE, so that may be r²SCAN's known excess of magnetism.", "In r²SCAN+rVV10 the program warned of: unconfirmed state.", "In RPBE the program warned of: unconfirmed state.", "In rev-vdW-DF2 the program warned of: unconfirmed state."]}}], "from_the_starting_surface": [{"leaves_as": "Pd(g)", "its_unpaired_electrons_in_r²SCAN+rVV10": 0, "energy_eV": {"r²SCAN+rVV10": 5.48, "RPBE": 3.9, "rev-vdW-DF2": 4.99}, "methods_on_the_sign": "they agree", "bonds_cut": {"Pd–Pd": 9}, "atoms_tried": 1, "largest_move_of_the_rest_Å": 0.06, "doubts": ["Some of these results are doubtful; see the notes after them."], "notes_on_the_results": {"doubts": ["It's magnetic in r²SCAN+rVV10 (23.8 μB over all atoms) but hardly or not at all in RPBE, so that may be r²SCAN's known excess of magnetism.", "In r²SCAN+rVV10 the program warned of: unconfirmed state.", "In RPBE the program warned of: unconfirmed state.", "In rev-vdW-DF2 the program warned of: unconfirmed state."]}}]}, "the_modified_layer": {"about": "All in r²SCAN+rVV10, as means over each group. For the surface's own atoms, two numbers are the values before and after the modification. Bonds are judged by distance. A back bond joins two of the starting surface's atoms, other than H and terminal groups, and counts as broken once it's 25% longer or another atom has gone into it. ICOHP (more negative for a stronger covalent bond, and not a bond energy) and the bond order ICOBI come from our DFT code's own, still provisional projection, and compare only between bonds of the same elements. Bader's charges are left out where their basins are in doubt. Löwdin's depend on the projection, and show only trends.", "added_atoms": [{"atoms": "5 S, bonded to 4 Pd", "height_over_those_Å": 0.8, "Bader_charge_e": -0.35, "Löwdin_charge_e": -0.28, "S–Pd": {"length_Å": 2.347, "range_Å": [2.28, 2.43], "ICOHP_eV": -2.43, "ICOBI": 0.37}}, {"atoms": "4 S, bonded to 6 Pd, with at least one of those over 0.6 Å above it", "height_over_those_Å": 0.28, "Bader_charge_e": -0.28, "Löwdin_charge_e": -0.1, "S–Pd": {"length_Å": 2.362, "range_Å": [2.22, 2.6], "ICOHP_eV": -2.12, "ICOBI": 0.29}}, {"atoms": "1 S, bonded to 3 Pd", "height_over_those_Å": 1.31, "Bader_charge_e": -0.35, "Löwdin_charge_e": -0.3, "S–Pd": {"length_Å": 2.28, "ICOHP_eV": -2.96, "ICOBI": 0.47}}, {"atoms": "1 S, bonded to 7 Pd, with at least one of those over 0.6 Å above it", "height_over_those_Å": 0.17, "Bader_charge_e": -0.28, "Löwdin_charge_e": -0.11, "S–Pd": {"length_Å": 2.427, "range_Å": [2.29, 2.59], "ICOHP_eV": -1.78, "ICOBI": 0.25}}, {"atoms": "1 S, bonded to 5 Pd, with at least one of those over 0.6 Å above it", "height_over_those_Å": 0.03, "Bader_charge_e": -0.34, "Löwdin_charge_e": -0.18, "S–Pd": {"length_Å": 2.335, "range_Å": [2.28, 2.42], "ICOHP_eV": -2.23, "ICOBI": 0.3}}], "lowest_and_highest_added_atom_over_the_starting_top_Å": [-2.8, 3.77], "mean_distance_to_the_nearest_like_added_atom_Å": {"S": 3.39}, "the_surface's_atoms": [{"atoms": "9 Pd, bonded to 1 S of the added atoms", "rise_Å": 0.05, "Bader_charge_e": [0.02, 0.05], "change_of_Löwdin_charge_e": 0.03, "size_of_the_Hirshfeld_moment_μB": [0.44, 0.07], "back_bonds_an_atom": {"before": 12.0, "kept": 10.7, "broken": 1.3}, "kept_back_bonds": {"to": "Pd", "length_Å": [2.749, 2.801], "ICOHP_eV": [-0.87, -0.77], "ICOBI": [0.14, 0.126]}}, {"atoms": "12 Pd, bonded to 2 S of the added atoms", "rise_Å": 0.3, "Bader_charge_e": [0.0, 0.12], "change_of_Löwdin_charge_e": 0.11, "size_of_the_Hirshfeld_moment_μB": [0.4, 0.01], "back_bonds_an_atom": {"before": 10.8, "kept": 8.5, "broken": 2.2, "new": {"Pd": 0.7}}, "kept_back_bonds": {"to": "Pd", "length_Å": [2.751, 2.883], "ICOHP_eV": [-0.87, -0.64], "ICOBI": [0.151, 0.112]}}, {"atoms": "4 lifted Pd, bonded to 2 S of the added atoms", "rise_Å": 1.8, "Bader_charge_e": [0.01, 0.15], "change_of_Löwdin_charge_e": 0.12, "size_of_the_Hirshfeld_moment_μB": [0.42, 0], "back_bonds_an_atom": {"before": 11.2, "kept": 6.8, "broken": 4.5, "new": {"Pd": 1.2}}, "kept_back_bonds": {"to": "Pd", "length_Å": [2.753, 2.97], "ICOHP_eV": [-0.87, -0.57], "ICOBI": [0.15, 0.105]}}, {"atoms": "1 Pd, bonded to 3 S of the added atoms", "rise_Å": 0.77, "Bader_charge_e": [-0.04, 0.23], "change_of_Löwdin_charge_e": 0.29, "size_of_the_Hirshfeld_moment_μB": [0.35, 0], "back_bonds_an_atom": {"before": 9.0, "kept": 5.0, "broken": 4.0, "new": {"Pd": 1.0}}, "kept_back_bonds": {"to": "Pd", "length_Å": [2.754, 2.994], "ICOHP_eV": [-0.9, -0.5], "ICOBI": [0.169, 0.103]}}, {"atoms": "5 lifted Pd, bonded to 3 S of the added atoms", "rise_Å": 2.29, "Bader_charge_e": [-0.04, 0.28], "change_of_Löwdin_charge_e": 0.32, "size_of_the_Hirshfeld_moment_μB": [0.35, 0], "back_bonds_an_atom": {"before": 9.0, "kept": 4.0, "broken": 5.0, "new": {"Pd": 0.8}}, "kept_back_bonds": {"to": "Pd", "length_Å": [2.752, 2.962], "ICOHP_eV": [-0.94, -0.49], "ICOBI": [0.176, 0.106]}}], "broken_back_bonds_in_the_cell": 43, "the_cell's_net_and_summed_absolute_moments_μB": {"before": [24.22, 24.2], "after": [8.94, 9.0], "note": "7.3 of that last sum lies on the held atoms at the slab's back, and not in the modified layer."}}, "levels_eV": {"work_function_before_and_after": {"r²SCAN+rVV10": [5.26, 5.45], "RPBE": [5.03, 5.16], "rev-vdW-DF2": [5.5, 5.5]}, "its_change": {"r²SCAN+rVV10": 0.19, "RPBE": 0.13, "rev-vdW-DF2": 0.0}}, "other_structures": {"others_that_r²SCAN+rVV10_relaxed_to_within_0.01_to_0.2_eV_a_cell": 1, "some_with_other_sites_or_bonds (which needn't be the next lowest)": [{"r²SCAN+rVV10_energy_above_this_one_eV_a_cell": 0.15, "added_atoms": "4 S bonded to 6 Pd, with at least one of those over 0.6 Å above it; 3 S bonded to 4 Pd; 3 S bonded to 7 Pd, with at least one of those over 0.6 Å above it; 1 S bonded to 4 Pd, with at least one of those over 0.6 Å above it; 1 S bonded to 6 Pd. Broken bonds of the surface's own: 46. New ones: 8."}]}, "structure": {"about": "Relaxed in r²SCAN+rVV10, in Cartesian Å, and without its 24 deepest atoms.", "cell": [[9.529, 0.0, 0.0], [-4.765, 8.253, 0.0], [0.0, 0.0, 28.0]], "added": ["S 0.92 0.37 14.75", "S 0.41 7.94 13.65", "S 2.40 4.49 13.63", "S -2.68 5.67 13.42", "S -0.94 2.75 13.19", "S 5.02 2.88 12.68", "S 3.09 8.06 11.07", "S 0.39 5.44 10.65", "S 1.72 0.58 10.45", "S 6.26 4.67 8.61", "S 2.98 5.30 8.27", "S 5.34 1.45 8.18"], "others": ["Pd -1.92 7.96 13.74", "Pd 1.41 2.33 13.64", "Pd 6.72 1.35 13.18", "Pd 4.56 5.20 13.14", "Pd 4.41 8.16 12.92", "Pd 2.04 6.56 12.65", "Pd -1.49 4.49 11.75", "Pd 3.35 1.68 11.63", "Pd -3.13 6.82 11.51", "Pd -0.36 7.43 11.47", "Pd 2.05 4.00 11.35", "Pd -0.01 2.09 11.18", "Pd 5.57 3.82 10.65", "Pd 3.82 5.95 10.42", "Pd 6.06 1.17 10.36", "Pd -1.37 5.78 9.12", "Pd -1.58 2.97 8.99", "Pd 3.47 3.03 8.98", "Pd 1.08 6.93 8.92", "Pd 3.44 0.26 8.92", "Pd 8.13 0.18 8.82", "Pd 0.91 4.17 8.79", "Pd -3.78 7.00 8.77", "Pd 0.89 1.54 8.64", "Pd 4.80 5.52 6.63", "Pd 7.15 1.40 6.61", "Pd -2.36 4.16 6.54", "Pd 2.43 6.87 6.53", "Pd 0.03 8.20 6.52", "Pd 0.00 5.50 6.52", "Pd -2.33 6.91 6.50", "Pd -0.02 2.76 6.49", "Pd 2.41 1.37 6.47", "Pd 0.02 0.03 6.47", "Pd 4.75 2.80 6.45", "Pd 2.36 4.08 6.44"]}, "notes_on_the_results": {"doubts": ["It's magnetic in r²SCAN+rVV10 (9.0 μB over all atoms) but hardly or not at all in RPBE, so that may be r²SCAN's known excess of magnetism.", "In r²SCAN+rVV10 the program warned of: unconfirmed state.", "In RPBE the program warned of: unconfirmed state.", "In rev-vdW-DF2 the program warned of: unconfirmed state.", "Of the starting surface: It's magnetic in r²SCAN+rVV10 (24.2 μB over all atoms) but hardly or not at all in RPBE, so that may be r²SCAN's known excess of magnetism."]}, "run_times": ["r²SCAN+rVV10 relaxation of the starting surface in our DFT code, with other functionals' single points (60 atoms): 1,795 s on 16 vCPUs (AMD EPYC).", "r²SCAN+rVV10 relaxations of a gas in our DFT code, with other functionals' single points, 5 runs (1 to 3 atoms): 29 to 671 s each on 8 vCPUs (AMD EPYC).", "relaxations with the treatment undone, on the learned potential PET-MAD-S (1.6): 21 s on 32 vCPUs (AMD EPYC 9755).", "r²SCAN+rVV10 relaxations of the surfaces that products leave behind, in our DFT code, with other functionals' single points, 2 runs (59 to 71 atoms): 1,076 to 3,201 s each on 32 vCPUs (AMD EPYC, Intel Xeon 6975P-C).", "basin hopping on the learned potentials PET-MAD-XS and PET-MAD-S (1.6), 2 runs (72 atoms): 1,587 to 1,865 s each on 16 vCPUs (AMD EPYC, Intel Xeon).", "random changes to structures, with no calculation: 8 s on 4 vCPUs (Intel Xeon).", "relaxations with a learned potential, and not DFT, 2 runs (72 atoms): 2 to 30 s each on one shared H100.", "r²SCAN+rVV10 relaxations of a coverage's candidates in our DFT code, with other functionals' single points (72 atoms): 10,289 s on 32 vCPUs (Intel Xeon 6975P-C)."]}